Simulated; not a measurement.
{"formula": "Ca5V3O12F", "space_group": "P6_3/m", "property": "spin–orbit splittings at the band edges", "method": {"name": "r²SCAN with spin–orbit coupling", "program": "dft", "known_error": "In our tests on 11 semiconductors with no atom heavier than tellurium, r²SCAN's split-off energies were typically 5% under the measured ones (in Carrier and Wei, arXiv:cond-mat/0403409), while its gaps are usually too narrow, and its spin splittings have had only one test against measurement (Sakano et al., arXiv:1205.3005)."}, "notes": ["The bands, and so the gap, were made self-consistent with spin–orbit coupling, with no atom moved.", "The crystal has an inversion, which with time reversal keeps every level twofold, so no band's spins are split.", "Coordinates of k are in the reciprocal axes of the conventional cell.", "The remaining notes are on the crystal's structure and ground state.", "In our tests on thirteen oxides of pentavalent V, the gap in r²SCAN was from 13% narrower than the measured one to 30% wider, and more often wider."], "values": {"r²SCAN_gap_without_the_coupling_eV": 4.3, "r²SCAN_gap_with_the_coupling_eV": 4.3, "valence_top_at": "H", "conduction_bottom_at": "near k = (0, 0, 0.33)", "valence_spin_splitting_meV": 0, "valence_spin_splitting_coefficient_α_eV_Å": 0, "conduction_spin_splitting_meV": 0, "conduction_spin_splitting_coefficient_α_eV_Å": 0}, "structure": {"cell": {"a": 9.74, "c": 6.943}, "sites": [["Ca", "4f", "1/3", "2/3", 0.0018], ["Ca", "6h", 0.2437, 0.006, 0.25], ["V", "6h", 0.4002, 0.3711, 0.25], ["O", "6h", 0.1706, 0.6769, 0.25], ["O", "6h", 0.5281, 0.1329, 0.25], ["O", "12i", 0.0883, 0.3358, 0.5568], ["F", "2a", 0, 0, 0.25]], "relaxed_in": "r²SCAN", "starting_structure": "a calculated one from the Alexandria database"}, "ground_state": {"method": "r²SCAN", "program": "dft", "energy_above_hull_meV_per_atom": 0, "magnetic_order": "none"}, "notes_on_the_results": {"notes": ["Without the coupling, neither edge is a threefold level that lies clear of the other bands, so no split-off energy is given."]}, "run_times": {"this_property": ["r²SCAN+SOC single point with band energies (42 atoms, 36 k-points, with a search for the band edges over many further k-points): 37 s on 16 vCPUs (AMD EPYC)."]}}